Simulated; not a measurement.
{"formula": "Rh4SnSb", "space_group": "Cmcm", "property": "Mössbauer parameters", "of": {"nucleus": "119Sn"}, "method": {"name": "r²SCAN", "program": "dft", "known_error": "In our tests its isomer shifts missed 27 measured ones by 0.12 mm/s on average, and its splittings were typically a quarter off, and too large for tin(II)."}, "notes": ["The parameters are for atoms at rest. Velocities are for the γ ray of 23.87 keV. The splitting has the sign of eQVzz, for the excited level's tabulated quadrupole moment Q of −132 mb (Stone, IAEA, INDC(NDS)-0833, 2021).", "The isomer shift is against CaSnO₃ or SnO₂, from the density at the nucleus by a straight line that is fitted to the measured shifts of 27 sites. How well it ranks similar crystals hasn't been tested.", "Spin–orbit coupling is left out, which can move the gradients at and beside Sn and Sb. In our tests it moved some heavy elements' by next to nothing, and Bi's in Bi₂Se₃ by over half."], "values": {"sites": {"Sn": {"isomer_shift_mm_per_s": 1.38, "quadrupole_splitting_mm_per_s": -0.34, "Vzz_1e21_V_per_m2": 4.05, "asymmetry": 0.19, "Vzz_axis": "along b"}}}, "structure": {"cell": {"a": 4.03, "b": 12.91, "c": 7.344}, "sites": [["Rh", "4a", 0, 0, 0], ["Rh", "4c", 0, 0.156, 0.25], ["Rh", "8f", 0, 0.3407, 0.0355], ["Sn", "4c", 0, 0.5168, 0.25], ["Sb", "4c", 0, 0.7979, 0.25]], "relaxed_in": "r²SCAN", "starting_structure": "a calculated one from the Alexandria database"}, "ground_state": {"method": "r²SCAN", "program": "dft", "energy_above_hull_meV_per_atom": 36, "magnetic_order": "none"}, "notes_on_the_results": {"notes": ["By Löwdin's projections, Sn's valence shell holds 1.31 s and 2.61 p electrons, of which the p orbital along the axis of Vzz holds 0.85 electrons, and the two across it 0.88 each on average. These counts move charge from anions to cations, so they compare only between sites with like neighbours, and to about 0.03 electron. In our tests an imbalance of under 0.2 electron followed the gradient poorly. In a few test crystals an s electron was worth about +3.6 mm/s of shift, and a p electron −0.4."]}, "run_times": {"this_property": ["r²SCAN single point with electric field gradients, 2 runs (12 atoms): 13 s (480 k-points) and 23 s (1,120 k-points) on 16 vCPUs (AMD EPYC).", "r²SCAN single point (12 atoms, 480 k-points): 18 s on 16 vCPUs (AMD EPYC).", "Together these used 14 vCPU-minutes."]}}